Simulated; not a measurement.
{"formula": "RbBa2ReN4", "space_group": "P2_1", "property": "electric field gradients and quadrupole couplings", "method": {"name": "r²SCAN", "program": "dft", "known_error": "In our tests on 74 crystals, 83 quadrupole couplings of various elements lay typically 10% from the measured ones, and within 25% four times in five, though small ones can be far off."}, "notes": ["The gradients are for atoms at rest. Vzz is the tensor's principal value of largest size. A coupling is the size of eQVzz/h, for the isotope's tabulated quadrupole moment Q (Stone, IAEA, INDC(NDS)-0833, 2021). A site's number counts its element's sites in the structure's order. The gradients are calculated with harder PAW data than usual, which can change the gradients at elements other than Re by about a tenth.", "Spin–orbit coupling is left out, which can move the gradients at and beside Re. In our tests it moved some heavy elements' by next to nothing, and Bi's in Bi₂Se₃ by over half.", "The remaining notes are on the crystal's structure and ground state.", "The gap in r²SCAN is typically 20 to 30% too narrow, by our tests."], "caution": "Some of these results are doubtful; see the notes after them.", "structure": {"cell": {"a": 6.377, "b": 6.28, "c": 8.32, "beta": 97.07}, "sites": [["Rb", "2a", 0.2084, 0, 0.1956], ["Ba", "2a", 0.2651, 0.4539, 0.4961], ["Ba", "2a", 0.2972, 0.5302, 0.9986], ["Re", "2a", 0.2498, 0.987, 0.7264], ["N", "2a", 0.0287, 0.9207, 0.8362], ["N", "2a", 0.1546, 0.0246, 0.5153], ["N", "2a", 0.3868, 0.2333, 0.7961], ["N", "2a", 0.4453, 0.7752, 0.7549]], "relaxed_in": "r²SCAN", "starting_structure": "a guess, made by putting other elements into another crystal's structure, and relaxing or resizing it with learned potentials"}, "values": {"sites": {"Rb": {"Vzz_1e21_V_per_m2": -5.03, "asymmetry": 0.24, "isotope": "87Rb", "quadrupole_coupling_size_MHz": 16.2, "highest_NQR_line_MHz": 8.2}, "Ba1": {"Vzz_1e21_V_per_m2": 5.88, "asymmetry": 0.86, "isotope": "137Ba", "quadrupole_coupling_size_MHz": 33.6, "highest_NQR_line_MHz": 18.7}, "Ba2": {"Vzz_1e21_V_per_m2": -12.5, "asymmetry": 0.32, "isotope": "137Ba", "quadrupole_coupling_size_MHz": 71.2, "highest_NQR_line_MHz": 36.2}, "Re": {"Vzz_1e21_V_per_m2": 11.0, "asymmetry": 0.31, "Vzz_axis": "at 63° to its shortest bond (to N)", "isotope": "187Re", "quadrupole_coupling_size_MHz": 517, "highest_NQR_line_MHz": 152}, "N1": {"Vzz_1e21_V_per_m2": -1.93, "asymmetry": 0.2, "isotope": "14N", "quadrupole_coupling_size_MHz": 0.952, "highest_NQR_line_MHz": 0.762}, "N2": {"Vzz_1e21_V_per_m2": -1.6, "asymmetry": 0.84, "isotope": "14N", "quadrupole_coupling_size_MHz": 0.792, "highest_NQR_line_MHz": 0.761}, "N3": {"Vzz_1e21_V_per_m2": -1.32, "asymmetry": 0.31, "isotope": "14N", "quadrupole_coupling_size_MHz": 0.653, "highest_NQR_line_MHz": 0.54}, "N4": {"Vzz_1e21_V_per_m2": -1.42, "asymmetry": 0.79, "isotope": "14N", "quadrupole_coupling_size_MHz": 0.7, "highest_NQR_line_MHz": 0.664}}}, "ground_state": {"method": "r²SCAN", "program": "dft", "energy_above_hull_meV_per_atom": 0, "magnetic_order": "none"}, "notes_on_the_results": {"notes": ["By Löwdin's projections, Re's d orbitals hold 5.08 electrons, and dxy + dx²−y² − (dxz + dyz)/2 − dz² is +0.01, with z along the axis of Vzz. These counts move charge from anions to cations, so they compare only between sites with like neighbours, and to about 0.03 electron. A positive imbalance makes Vzz more positive, but uneven p orbitals, which aren't counted, often outweigh it.", "Where the asymmetry is near 1, Vzz's sign and axis say little.", "The remaining notes are on the crystal's structure and ground state.", "The crystal's relaxation began in space group P1 with 16 atoms in the primitive cell, and ended within 0.03 Å of the higher symmetry of space group P2_1."]}, "run_times": {"this_property": ["r²SCAN single point with electric field gradients (16 atoms, 120 k-points, 800 eV cutoff): 71 s on 16 vCPUs (Intel Xeon).", "r²SCAN single point (16 atoms, 120 k-points): 37 s on 16 vCPUs (Intel Xeon).", "Together these used 29 vCPU-minutes."]}}